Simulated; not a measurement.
{"formula": "ErSi", "space_group": "Cmcm", "property": "vacancy", "of": {"defect": "Si vacancy", "charge": 0}, "method": {"name": "r²SCAN supercell, relaxed in a fixed cell", "program": "our DFT code", "known_error": "In 25 pure metals the vacancy's energy was 0.3 eV from the measured one on average and up to 1.1 eV off; no alloy or metallic compound was checked, and of magnetic compounds only two oxides, whose O vacancies were 0.3 and 0.9 eV too high."}, "notes": ["It is in a supercell of 48 atoms that repeats every 10.4 Å.", "Its cell was run without spin, so no moment was looked for.", "The 4f electrons of Er are held in the core, so their moments are left out, and their number can't change beside a vacancy.", "In the compound the chemical potential of Si is at most its element's, and wherever it is lower, the vacancy costs less by as much.", "The remaining notes are on the crystal's structure and ground state.", "Er is calculated as trivalent, with its 4f electrons held in the core, so their moment and levels are left out. Its PAW file is pslibrary's, regenerated with an added f projector that was set by agreement with VASP."], "values": {"formation_energy_with_its_atom_put_in_its_element_eV": 2.71, "the_same_with_no_atom_moved_eV": 2.79, "element_as": "Si (space group Fd-3m)", "change_of_net_moment_without_4f_moments_muB": null}, "structure": {"cell": {"a": 4.221, "b": 10.402, "c": 3.795}, "sites": [["Er", "4c", 0, 0.1403, 0.25], ["Si", "4c", 0, 0.423, 0.25]], "relaxed_in": "r²SCAN", "starting_structure": "a measured one from the Crystallography Open Database"}, "ground_state": {"method": "r²SCAN", "program": "our DFT code", "energy_above_hull_meV_per_atom": 0, "magnetic_order_without_4f_moments": "none"}, "notes_on_the_results": {"notes": ["Relaxing moves the nearest atoms: 2 Si by 0.01 Å outwards; 5 Er by under 0.01 Å on average.", "A learned potential (PET-OMat) gave DFT its first guess, and found no other low minimum by pushing the atoms around this vacancy."]}, "run_times": {"this_property": ["The learned potential PET-OMat, relaxations of a supercell with a vacancy (47 atoms, 1 defect position): 21 s on 16 vCPUs (AMD EPYC).", "Our DFT code, r²SCAN relaxation in a fixed cell, 2 runs (3×3×3 k-mesh): 40 s (47 atoms, 5 steps) and 52 s (48 atoms, 4 steps) on 16 vCPUs (Intel Xeon).", "Our DFT code, r²SCAN single point, 2 runs (4 atoms): 11 s (324 k-points) and 28 s (1,728 k-points) on 4 vCPUs (Intel Xeon).", "Our DFT code, r²SCAN single point, 2 runs (47 atoms): 46 s (3×3×3 k-mesh) and 86 s (144 k-points) on 16 vCPUs (Intel Xeon).", "Together these used 68 vCPU-minutes.", "Its runs, timed or not, include those on the perfect crystal, but not any shared ones behind its element's energy."]}}